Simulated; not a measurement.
{"formula": "CuNBr", "space_group": "P2_1/c", "property": "refractive index and optical absorption", "method": {"name": "r²SCAN+rVV10 by independent particles, moved to HSE06's gap, without excitons, local fields, phonons or spin–orbit coupling", "program": "dft", "known_error": "In our tests on 54 crystals with direct gaps over 1.2 eV, it missed the refractive index measured below the gap by 3% on average, while Abbe numbers were about a quarter too high, and absorption near the edge was often only half the measured."}, "notes": ["Local fields would lower the index and the absorption most for light polarised perpendicular to its layers. In our tests on four layered semiconductors, that index less the one within the layers was 0.2 to 0.6 too high, so a large birefringence may be half the real one, and a small one many times too small or of the wrong sign.", "The onsets share the error of HSE06's gap. In our tests on 80 compounds of Cu or Ag, HSE06 missed the measured gap by 0.35 eV on average, and was usually too narrow.", "The remaining notes are on the crystal's structure and ground state.", "r²SCAN binds monovalent Cu in halides too weakly against divalent Cu and the metal, by 0.3 to 0.5 eV for each Cu atom in our tests against measurement. So it makes the real CuCl, CuBr and CuI unstable, and halides with less Cu too stable.", "r²SCAN+rVV10 puts Cu's and Ag's filled d levels too high, so such a compound's gap is typically 1 to 2 eV too narrow, and can close."], "values": {"refractive_index_at_long_wavelengths": 1.91, "electronic_permittivity": 3.66, "refractive_index_at_589_nm": 1.97, "refractive_index_at_589_nm_by_polarisation": {"at 25° from a": 1.95, "along b": 1.97, "at 25° from c": 1.99}, "birefringence_at_long_wavelengths": 0.032, "birefringence_at_589_nm": 0.037, "abbe_number": 22, "onset_of_direct_absorption_at_1_per_μm_eV": 3.55, "onset_above_band_gap_eV": 0.03, "onset_of_direct_absorption_at_10_per_μm_eV": 4.36, "direct_absorption_at_589_nm_per_μm": 0, "efficiency_of_an_ideal_solar_cell_0.5_μm_thick_by_direct_absorption_percent": 0.9}, "structure": {"cell": {"a": 9.685, "b": 3.969, "c": 6.647, "beta": 89.71}, "sites": [["Cu", "4e", 0.0461, 0.1911, 0.1405], ["N", "4e", 0.4902, 0.6039, 0.0523], ["Br", "4e", 0.19, -0.0194, 0.8535]], "relaxed_in": "r²SCAN+rVV10", "starting_structure": "a calculated one from the Open Quantum Materials Database"}, "ground_state": {"method": "r²SCAN+rVV10", "program": "dft", "energy_above_hull_meV_per_atom": 43, "magnetic_order": "none"}, "notes_on_the_results": {"notes": ["Every transition is moved up by 1.16 eV, which makes the least direct gap 3.52 eV, as in HSE06. That is also its band gap.", "The transition across r²SCAN+rVV10's least direct gap, at Γ, is weak: its Kane energy 2|p|²/m is 0.29 eV, as a mean over polarisations. The first transition at that point whose mean Kane energy is 1 eV or more lies 1.52 eV higher.", "Some polarisation reaches 1 per μm at 3.52 eV, and at 3.86 eV all of them do, a spread of 0.34 eV. The first polarisation lies along c and the last nearly perpendicular to the bc plane, 81° apart.", "Up to 11 eV, the mean ε₂, smoothed by 0.1 eV, has 5 peaks, of which the lowest in energy and the most prominent are 2.2 at 4.6 eV, 3.4 at 5.4 eV, 6.6 at 8.4 eV and 4.7 at 9.9 eV."]}, "run_times": {"this_property": ["HSE06 single point with band energies (12 atoms, 36 k-points, bands at 6 k-points): 24 s on 16 vCPUs (Intel Xeon).", "r²SCAN+rVV10 single point with independent-particle optics (12 atoms, 60 k-points, 30-point k-mesh for the optics, 111 bands, k·p interpolation between the k-points): 48 s on 4 vCPUs (Intel Xeon).", "r²SCAN+rVV10 single point with independent-particle optics (12 atoms, 60 k-points, 1 k-point for the optics, 21 empty bands): 25 s on 4 vCPUs (Intel Xeon).", "Together these used 11 vCPU-minutes."]}}